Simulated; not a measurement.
{"material": "amorphous SiO₂/largely crystalline HfO₂ with an oxide layer of 50% Ga and 50% Yb", "family": "dipole layers between amorphous silica and largely crystalline hafnia", "design": {"dopant": "Ga", "codopant": "Yb", "share": 50}, "added_cations_1e14_per_cm2": {"Ga": 3.63, "Yb": 3.63}, "method": "Learned potentials made this structure. NEP89 quenched the two films, and PET-MAD relaxed them, and then, with every mass set to 25 u, melted the middle of the stack at 5000 K, held it at 3200 K for 4.5 ps, cooled it to 1400 K in 9 ps and then to 100 K, and relaxed it. r²SCAN in VASP at 420 eV (PAW, Γ point, dipole correction) then relaxed it for up to 12 steps, towards 0.12 eV/Å. Atoms tagged 0 stayed where the potentials put them, and those tagged 2 moved as one body. A threshold shift is the vacuum step of a blank, which is the same stack with a layer of HfO₂, less this stack's. The learned potential is poor for open 4f shells, so it melted Lu in place of Yb, and only the DFT relaxation tells the two apart. There Yb is trivalent, with its 4f electrons held in the core, so their levels are left out of the gap. Our DFT code has no PAW file of Eu, Gd or Yb with 4f in the core, so VASP calculated these cells. The undoped ones are our DFT code's.", "check_against_measurements": "This method missed its check: for six elements, differences between mean shifts were 0.32 V off, where 0.25 was allowed and predicting no change gives 0.44. That supports a large change's direction, and not its size. The other quantities are unchecked. No measured shift was compared for Ga. No measured shift was compared for Yb.", "limits": "There is no silicon channel, gate metal or fixed charge, and the layer was put at the interface by hand. The potentials have no explicit long-range electrostatics. PET-MAD's energies favour large dipoles more than r²SCAN's do, so it probably exaggerates differences between layers. The slab's free faces can set its gap. The melt's height is fixed by an assumed volume for each oxide, which the added thickness mostly repeats.", "note": "This is one small glass. Its step scatters from glass to glass by 0.6 to 1.2 V, depending on the layer, so only the mean of many is a prediction. A state's shares are of its weight inside VASP's PAW spheres, and another division would give other shares.", "zero_of_the_shifts": "The blank only adds HfO₂ to HfO₂, which should shift nothing, yet its vacuum step lies 0.26 ± 0.05 V from that of the stack with no layer, for an unknown cause. So the zero of these shifts is unsure by about that much, and those from the blank were mostly more negative than the measured ones.", "threshold_shift_of_all_cells_V": {"mean": 0.029, "standard_error": 0.077, "cells": 128, "mean_from_the_stack_with_no_layer": 0.294}, "r2SCAN": {"vacuum_step_hafnia_less_silica_eV": -0.593, "slab_gap_eV": 3.657, "highest_filled_state_shares": {"Si": 0.0, "O": 0.94, "Hf": 0.06, "Ga": 0.0, "Yb": 0.0}, "lowest_empty_state_shares": {"Si": 0.0, "O": 0.23, "Hf": 0.53, "Ga": 0.21, "Yb": 0.03}, "threshold_shift_V": -0.674, "largest_force_left_eV_per_angstrom": 0.145, "dopants": {"Ga": {"effective_coordination_number": 4.14, "oxygen_bond_angstrom": 1.905, "share_of_its_oxygens_on_Si": 0.14, "share_of_its_oxygens_on_Hf": 0.86}, "Yb": {"effective_coordination_number": 5.08, "oxygen_bond_angstrom": 2.202, "share_of_its_oxygens_on_Si": 0.5, "share_of_its_oxygens_on_Hf": 0.5}}, "Si_O_Si_bridges": 43, "oxygens_on_one_Si": 10, "O_O_bonds": 0}, "structure_from_the_learned_potentials": {"cell_angstrom": [10.5, 10.5, 29.0], "elements": "Si O Si O O O O O O Si O O Si O O O Si O O O Si O O O Si O O O O O Si O Si Si Si Si Si Si O O O O O Si Si O O O Si O O Si O Si Si O O Si O Si O O O O Si O O O O O Si O O O O Hf O O O O Hf O O Hf O Hf Hf O O O O O Hf O Hf O Hf O Hf Hf Hf O Hf O Hf O Hf O Hf O O Hf O O Hf O Hf O O O O O O Hf Hf Hf Hf O O O O Hf O O O O O O O O O Hf O O O O O Ga Ga O Ga O Ga O O O Yb O O O Yb Yb Yb O", "tags": "11010110011110111000000011111010111100011100100100101001100110111001000112222112122212121111211211121212221122211211221112111221122222221111221211111111111111111111", "positions_angstrom": [[9.072, 3.716, 12.843], [9.586, 9.356, 14.42], [9.562, 9.841, 6.632], [0.93, 5.957, 10.891], [8.583, 8.67, 6.024], [10.082, 3.288, 11.684], [0.066, 8.133, 12.117], [3.155, 3.699, 8.187], [9.185, 4.072, 5.927], [2.382, 5.382, 11.323], [4.51, 8.321, 9.828], [6.862, 9.494, 14.989], [8.167, 7.928, 9.689], [2.905, 9.26, 7.92], [4.672, 8.493, 12.471], [6.112, 3.348, 10.394], [3.023, 9.0, 9.492], [1.441, 1.63, 7.623], [7.373, 2.01, 6.107], [2.531, 6.176, 7.637], [7.741, 3.559, 6.558], [5.068, 5.57, 7.917], [2.299, 7.861, 5.696], [6.284, 1.317, 8.378], [4.705, 9.373, 11.104], [1.32, 2.812, 9.876], [9.735, 7.521, 9.573], [2.147, 3.925, 12.005], [8.055, 0.147, 12.726], [8.574, 0.166, 7.649], [7.535, 0.125, 11.18], [7.752, 3.458, 8.214], [3.468, 7.7, 13.229], [7.02, 2.452, 9.341], [6.176, 3.685, 12.009], [8.167, 10.154, 14.29], [7.122, 0.737, 7.122], [2.515, 6.272, 6.02], [0.587, 4.054, 7.643], [2.341, 8.75, 13.599], [6.272, 5.345, 12.379], [3.407, 5.429, 10.064], [2.121, 0.061, 5.719], [1.067, 1.28, 6.054], [7.578, 6.346, 12.217], [4.037, 5.784, 5.543], [10.129, 0.573, 5.72], [1.706, 8.246, 9.997], [3.575, 5.255, 8.471], [0.416, 9.106, 7.144], [5.003, 3.32, 13.03], [7.108, 8.424, 6.723], [8.903, 5.383, 12.678], [5.492, 5.781, 6.356], [1.964, 9.177, 6.594], [8.174, 9.37, 10.412], [3.978, 6.988, 14.638], [1.657, 3.068, 8.359], [7.347, 8.009, 8.282], [1.099, 2.751, 11.465], [7.512, 6.794, 10.66], [6.373, 9.893, 6.564], [3.067, 6.35, 12.42], [1.272, 1.307, 12.086], [0.441, 7.497, 10.668], [0.985, 2.749, 5.345], [1.237, 5.369, 5.471], [7.894, 1.491, 10.358], [6.233, 7.219, 6.09], [6.572, 4.59, 6.03], [0.334, 4.105, 6.042], [7.801, 7.536, 13.23], [4.87, 8.223, 16.939], [2.34, 8.282, 21.835], [0.577, 3.349, 23.65], [4.088, 7.169, 22.121], [5.834, 5.762, 21.636], [0.492, 2.062, 19.924], [4.109, 1.604, 20.044], [7.593, 0.542, 23.587], [6.508, 1.57, 16.337], [4.085, 3.353, 23.648], [0.583, 0.54, 23.592], [4.082, 1.918, 22.123], [2.865, 1.446, 17.612], [0.588, 7.166, 22.128], [9.6, 3.614, 19.376], [7.58, 3.352, 23.646], [8.645, 5.281, 18.622], [9.152, 2.616, 17.727], [0.588, 7.042, 20.016], [10.45, 7.503, 17.445], [9.331, 4.502, 23.223], [7.214, 0.382, 17.801], [4.575, 4.004, 17.863], [2.327, 0.505, 21.638], [5.975, 0.9, 19.525], [3.274, 4.187, 19.254], [2.23, 1.148, 19.512], [2.33, 4.501, 23.223], [3.767, 9.929, 17.356], [5.832, 3.033, 21.828], [9.279, 7.443, 19.141], [4.081, 5.793, 23.589], [0.578, 1.915, 22.121], [4.095, 8.601, 23.65], [7.54, 5.364, 16.84], [4.692, 0.748, 15.989], [5.834, 4.503, 23.217], [7.588, 8.602, 23.648], [5.839, 8.285, 21.826], [5.721, 7.546, 18.885], [1.013, 3.469, 16.233], [9.332, 5.762, 21.642], [2.29, 5.908, 19.489], [7.42, 7.471, 17.426], [9.342, 9.754, 23.219], [9.342, 8.283, 21.834], [0.651, 4.664, 18.762], [10.326, 0.421, 17.204], [5.732, 5.575, 18.091], [0.593, 8.598, 23.655], [7.406, 7.479, 19.986], [0.525, 5.426, 16.712], [10.102, 2.041, 15.8], [7.584, 1.918, 22.117], [5.841, 9.751, 23.218], [9.231, 5.646, 15.803], [2.114, 9.801, 18.813], [5.836, 0.509, 21.636], [7.58, 5.794, 23.595], [7.588, 7.168, 22.122], [4.085, 0.542, 23.591], [2.33, 3.03, 21.838], [9.337, 0.508, 21.631], [2.325, 5.757, 21.64], [6.63, 3.632, 16.065], [7.833, 1.724, 19.933], [3.995, 7.039, 19.849], [2.214, 9.018, 16.43], [0.582, 5.79, 23.6], [2.34, 9.751, 23.223], [5.09, 9.651, 18.982], [9.331, 3.036, 21.83], [3.317, 10.166, 10.651], [7.593, 3.124, 12.56], [6.485, 6.244, 15.314], [8.947, 0.627, 18.536], [6.41, 7.992, 15.877], [3.879, 3.972, 15.973], [0.621, 9.276, 17.653], [5.926, 10.402, 11.189], [2.618, 7.297, 15.898], [8.222, 1.076, 15.198], [9.546, 9.42, 19.056], [2.444, 6.207, 17.421], [0.856, 10.124, 13.198], [1.15, 6.469, 15.088], [1.089, 1.081, 14.876], [9.585, 3.253, 14.274], [2.742, 2.177, 15.66], [9.794, 7.167, 13.994], [5.052, 4.949, 14.449], [5.661, 2.352, 18.112]]}, "structure_after_r2SCAN": {"cell_angstrom": [10.5, 10.5, 29.0], "elements": "Si O Si O O O O O O Si O O Si O O O Si O O O Si O O O Si O O O O O Si O Si Si Si Si Si Si O O O O O Si Si O O O Si O O Si O Si Si O O Si O Si O O O O Si O O O O O Si O O O O Hf O O O O Hf O O Hf O Hf Hf O O O O O Hf O Hf O Hf O Hf Hf Hf O Hf O Hf O Hf O Hf O O Hf O O Hf O Hf O O O O O O Hf Hf Hf Hf O O O O Hf O O O O O O O O O Hf O O O O O Ga Ga O Ga O Ga O O O Yb O O O Yb Yb Yb O", "tags": "11010110011110111000000011111010111100011100100100101001100110111001000112222112122212121111211211121212221122211211221112111221122222221111221211111111111111111111", "positions_angstrom": [[8.995, 3.91, 12.718], [9.472, 9.541, 14.448], [9.562, 9.841, 6.632], [0.966, 6.172, 10.938], [8.583, 8.67, 6.024], [10.03, 3.47, 11.578], [-0.058, 8.332, 12.104], [3.155, 3.699, 8.187], [9.185, 4.072, 5.927], [2.393, 5.531, 11.333], [4.516, 8.467, 9.862], [6.734, 9.782, 14.771], [8.181, 8.01, 9.662], [2.905, 9.26, 7.92], [4.658, 8.742, 12.45], [6.026, 3.365, 10.33], [3.037, 9.151, 9.505], [1.441, 1.63, 7.623], [7.373, 2.01, 6.107], [2.531, 6.176, 7.637], [7.741, 3.559, 6.558], [5.068, 5.57, 7.917], [2.299, 7.861, 5.696], [6.284, 1.317, 8.378], [4.734, 9.594, 11.072], [1.34, 2.87, 9.883], [9.76, 7.651, 9.563], [2.079, 4.091, 12.029], [8.197, 0.331, 12.631], [8.574, 0.166, 7.649], [7.587, 0.252, 11.127], [7.752, 3.458, 8.214], [3.447, 7.917, 13.142], [6.99, 2.489, 9.317], [6.083, 3.786, 11.926], [8.108, 10.412, 14.222], [7.122, 0.737, 7.122], [2.515, 6.272, 6.02], [0.587, 4.054, 7.643], [2.267, 8.939, 13.425], [6.177, 5.46, 12.243], [3.39, 5.473, 10.055], [2.121, 0.061, 5.719], [1.067, 1.28, 6.054], [7.474, 6.479, 12.118], [4.037, 5.784, 5.543], [10.129, 0.573, 5.72], [1.707, 8.483, 10.095], [3.575, 5.255, 8.471], [0.416, 9.106, 7.144], [4.912, 3.45, 12.958], [7.108, 8.424, 6.723], [8.804, 5.562, 12.586], [5.492, 5.781, 6.356], [1.964, 9.177, 6.594], [8.135, 9.465, 10.352], [3.906, 7.282, 14.587], [1.657, 3.068, 8.359], [7.347, 8.009, 8.282], [1.05, 2.913, 11.455], [7.486, 6.86, 10.558], [6.373, 9.893, 6.564], [3.189, 6.48, 12.388], [1.228, 1.488, 12.117], [0.43, 7.691, 10.697], [0.985, 2.749, 5.345], [1.237, 5.369, 5.471], [7.954, 1.601, 10.297], [6.233, 7.219, 6.09], [6.572, 4.59, 6.03], [0.334, 4.105, 6.042], [7.65, 7.717, 13.082], [4.759, 8.611, 16.749], [2.144, 8.793, 21.525], [0.381, 3.86, 23.34], [3.893, 7.68, 21.812], [5.639, 6.273, 21.326], [0.308, 2.534, 19.631], [3.914, 2.087, 19.741], [7.397, 1.053, 23.277], [6.369, 1.944, 16.091], [3.889, 3.864, 23.338], [0.388, 1.051, 23.283], [3.887, 2.429, 21.814], [2.757, 1.823, 17.323], [0.393, 7.677, 21.818], [9.336, 3.99, 19.104], [7.385, 3.862, 23.336], [8.33, 5.638, 18.488], [8.946, 3.185, 17.361], [0.414, 7.498, 19.723], [10.278, 7.861, 17.156], [9.136, 5.012, 22.913], [7.054, 0.792, 17.589], [4.301, 4.366, 17.651], [2.132, 1.016, 21.328], [5.761, 1.344, 19.244], [2.998, 4.588, 19.022], [2.041, 1.602, 19.204], [2.135, 5.012, 22.913], [3.608, 10.303, 17.126], [5.637, 3.544, 21.518], [9.064, 7.709, 18.822], [3.886, 6.303, 23.28], [0.383, 2.426, 21.811], [3.899, 9.112, 23.34], [7.373, 5.61, 16.638], [4.582, 1.085, 15.741], [5.638, 5.013, 22.907], [7.393, 9.112, 23.338], [5.644, 8.796, 21.517], [5.541, 7.888, 18.615], [0.97, 3.746, 16.011], [9.136, 6.272, 21.332], [2.071, 6.346, 19.232], [7.285, 7.738, 17.186], [9.146, 10.265, 22.909], [9.147, 8.794, 21.525], [0.38, 5.128, 18.498], [10.204, 0.875, 17.195], [5.513, 5.899, 17.842], [0.398, 9.109, 23.346], [7.218, 7.933, 19.703], [0.447, 5.647, 16.47], [10.001, 2.353, 15.692], [7.388, 2.428, 21.807], [5.646, 10.262, 22.908], [9.109, 5.896, 15.683], [1.966, 10.229, 18.591], [5.64, 1.02, 21.326], [7.384, 6.305, 23.285], [7.393, 7.679, 21.812], [3.89, 1.053, 23.282], [2.134, 3.54, 21.528], [9.142, 1.019, 21.322], [2.129, 6.268, 21.33], [6.469, 3.96, 15.707], [7.676, 2.226, 19.626], [3.79, 7.483, 19.554], [2.058, 9.363, 16.23], [0.387, 6.301, 23.29], [2.144, 10.262, 22.914], [4.91, 10.109, 18.734], [9.135, 3.547, 21.52], [3.386, 10.41, 10.545], [7.53, 3.279, 12.448], [6.374, 6.511, 15.117], [8.744, 0.92, 18.434], [6.254, 8.271, 15.642], [3.706, 4.291, 15.75], [0.44, 9.619, 17.504], [5.972, 10.597, 11.194], [2.421, 7.641, 15.68], [8.144, 1.35, 15.069], [9.321, 9.695, 18.805], [2.285, 6.53, 17.184], [0.72, 10.3, 13.192], [1.022, 6.717, 14.846], [0.948, 1.295, 14.804], [9.519, 3.511, 14.154], [2.667, 2.464, 15.316], [9.598, 7.378, 13.969], [4.952, 5.198, 14.281], [5.501, 2.776, 17.814]]}, "run_times": ["melt and quench of 2 cells with the learned potential PET-MAD, 64 runs (164 atoms): 2,583 to 5,877 s each on 4 vCPUs (AMD EPYC, Intel Xeon).", "r²SCAN relaxation in VASP, 128 runs (164 atoms): 961 to 6,635 s each on 16 vCPUs (AMD EPYC, Intel Xeon).", "HSE06 single point in VASP, 4 runs (164 atoms): 1,147 to 1,885 s each on 16 vCPUs (AMD EPYC, Intel Xeon)."]}